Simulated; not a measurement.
{"formula": "Cs8Au4HCl3", "space_group": "R-3m", "property": "Mössbauer parameters", "of": {"nucleus": "197Au"}, "method": {"name": "r²SCAN+rVV10", "program": "dft", "known_error": "Those of linear gold(I) were 11 to 38% too small, and those of square-planar gold(III) up to 1.9 mm/s off, most of all where the measured one is near zero."}, "notes": ["Spin–orbit coupling is left out, which can move the gradients at and beside Au. In our tests it moved some heavy elements' by next to nothing, and Bi's in Bi₂Se₃ by over half.", "The line was fitted to shifts from −1.47 to +2.45 mm/s, so one outside that range may be further off.", "The remaining notes are on the crystal's structure and ground state.", "In our tests on compounds of Rh, Ir, Pd, Pt or Au with oxygen or a halogen, the gap in r²SCAN+rVV10 was typically 30 to 50% narrower than HSE06's, which may itself be too wide."], "values": {"sites": {"Au1": {"isomer_shift_mm_per_s": null, "quadrupole_splitting_mm_per_s": 0.13, "Vzz_1e21_V_per_m2": 1.23, "asymmetry": 0, "Vzz_axis": "along c"}, "Au2": {"isomer_shift_mm_per_s": null, "quadrupole_splitting_mm_per_s": 0.19, "Vzz_1e21_V_per_m2": 1.76, "asymmetry": 0.49, "Vzz_axis": "at 60° to its shortest bond (to Cs)"}}}, "structure": {"cell": {"a": 9.798, "c": 24.52}, "sites": [["Cs", "6c", 0, 0, 0.2464], ["Cs", "18h", 0.1621, 0.8379, 0.5773], ["Au", "3a", 0, 0, 0], ["Au", "9e", 0.5, 0, 0], ["H", "3b", 0, 0, 0.5], ["Cl", "9d", 0.5, 0, 0.5]], "relaxed_in": "r²SCAN+rVV10", "starting_structure": "a calculated one from the Alexandria database"}, "ground_state": {"method": "r²SCAN+rVV10", "program": "dft", "energy_above_hull_meV_per_atom": 79, "magnetic_order": "none"}, "notes_on_the_results": {"notes": ["The parameters are for atoms at rest. Velocities are for the γ ray of 77.3 keV. The splitting has the sign of eQVzz, for the ground level's tabulated quadrupole moment Q of +547 mb (Stone, IAEA, INDC(NDS)-0833, 2021). A site's number counts its element's sites in the structure's order.", "At Au1 the isomer shift comes out as +8.43 mm/s.", "At Au2 the isomer shift comes out as +8.98 mm/s.", "By Löwdin's projections in the DFT code, Au1's d orbitals hold 9.84 electrons, and dxy + dx²−y² − (dxz + dyz)/2 − dz² is 0.00, with z along the axis of Vzz; Au2's d orbitals hold 9.82 electrons, and dxy + dx²−y² − (dxz + dyz)/2 − dz² is +0.01, with z along the axis of Vzz. These counts move charge from anions to cations, so they compare only between sites with like neighbours, and to about 0.03 electron. A positive imbalance makes Vzz more positive, but uneven p orbitals, which aren't counted, often outweigh it.", "The isomer shift is against a source in Pt, from the density at the nucleus by a straight line that is fitted to the measured shifts of 12 sites. It misses those by nearly a fifth of their range, so the shift isn't given as a value."]}, "run_times": {"this_property": ["r²SCAN+rVV10 single point with electric field gradients (16 atoms, 4×4×4 k-mesh): 22 s on 4 vCPUs (Intel Xeon).", "r²SCAN+rVV10 single point (16 atoms, 4×4×4 k-mesh): 88 s on 4 vCPUs (Intel Xeon).", "Together these used 7.3 vCPU-minutes."]}}